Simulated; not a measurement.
{"formula": "Sr2DySbO6", "space_group": "P2_1/c", "property": "electric field gradients and quadrupole couplings", "method": {"name": "r²SCAN", "program": "our DFT code", "known_error": "In our tests on 74 crystals, 83 quadrupole couplings of various elements lay typically 10% from the measured ones, and within 25% four times in five, though small ones can be far off."}, "notes": ["The gradients are for atoms at rest. Vzz is the tensor's principal value of largest size. A coupling is the size of eQVzz/h, for the isotope's tabulated quadrupole moment Q (Stone, IAEA, INDC(NDS)-0833, 2021). A site's number counts its element's sites in the structure's order.", "Spin–orbit coupling is left out, which can move the gradients at and beside Sb. In our tests it moved some heavy elements' by next to nothing, and Bi's in Bi₂Se₃ by over half.", "Any hyperfine field from the 4f moments of Dy is left out.", "The remaining notes are on the crystal's structure and ground state.", "Dy is calculated as trivalent, with its 4f electrons held in the core, so their moment and levels are left out. Its PAW file is pslibrary's, regenerated with an added f projector that was set by agreement with VASP.", "The gap in r²SCAN is usually too narrow, but the 4f levels that are left out, above all Pr's and Tb's, can really lie inside a wide gap, and make the real one narrower still.", "The ground state's values with spin–orbit coupling are our DFT code's without it, plus the changes that VASP finds in r²SCAN, since our DFT code can't add it with our PAW files that hold 4f electrons in the core."], "caution": "Some of these results are doubtful; see the notes after them.", "values": {"sites": {"Sr": {"Vzz_1e21_V_per_m2": -4.66, "asymmetry": 0.42, "isotope": "87Sr", "quadrupole_coupling_size_MHz": 34.4, "highest_NQR_line_MHz": 5.65}, "Dy": {"Vzz_1e21_V_per_m2": null}, "Sb": {"Vzz_1e21_V_per_m2": 0.82, "asymmetry": 0.9, "Vzz_axis": "at 48° to its shortest bond (to O)", "isotope": "121Sb", "quadrupole_coupling_size_MHz": 10.8, "highest_NQR_line_MHz": 2.9}, "O1": {"Vzz_1e21_V_per_m2": 6.94, "asymmetry": 0.15, "isotope": "17O", "quadrupole_coupling_size_MHz": 4.3, "highest_NQR_line_MHz": 1.28}, "O2": {"Vzz_1e21_V_per_m2": 6.82, "asymmetry": 0.24, "isotope": "17O", "quadrupole_coupling_size_MHz": 4.22, "highest_NQR_line_MHz": 1.25}, "O3": {"Vzz_1e21_V_per_m2": 6.82, "asymmetry": 0.25, "isotope": "17O", "quadrupole_coupling_size_MHz": 4.22, "highest_NQR_line_MHz": 1.25}}}, "structure": {"cell": {"a": 5.815, "b": 5.865, "c": 10.07, "beta": 125.04}, "sites": [["Sr", "4e", 0.2583, 0.0329, 0.7505], ["Dy", "2a", 0, 0, 0], ["Sb", "2d", 0.5, 0, 0.5], ["O", "4e", 0.1894, 0.02, 0.2651], ["O", "4e", 0.2683, 0.7007, 0.039], ["O", "4e", 0.3437, 0.2279, 0.0413]], "relaxed_in": "r²SCAN", "starting_structure": "a calculated one from the Materials Project"}, "ground_state": {"method": "r²SCAN", "program": "our DFT code", "energy_above_hull_meV_per_atom": 0, "magnetic_order_without_4f_moments": "none"}, "notes_on_the_results": {"notes": ["In 10²¹ V/m², Vzz comes out as +2.34 (asymmetry 0.11) at Dy. That isn't given as a value, since the 4f electrons are frozen as a round shell, which leaves out their own gradient.", "By Löwdin's projections, Sb's p orbital along the axis of Vzz holds 0.59 electrons, and the two across it 0.60 each on average. These counts move charge from anions to cations, so they compare only between sites with like neighbours, and to about 0.03 electron. In our tests an imbalance of under 0.2 electron followed the gradient poorly.", "Where the asymmetry is near 1, Vzz's sign and axis say little.", "The remaining notes are on the crystal's structure and ground state.", "Learned potentials relaxed some other structures of this formula and put them higher, and DFT didn't calculate them, so one may still be lower."]}, "run_times": {"this_property": ["Our DFT code, r²SCAN single point with electric field gradients (20 atoms, 150 k-points): 10 s on 16 vCPUs (AMD EPYC).", "Our DFT code, r²SCAN single point (20 atoms, 150 k-points): 14 s on 16 vCPUs (AMD EPYC).", "Together these used 6.4 vCPU-minutes."]}}